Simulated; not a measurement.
{"formula": "NH4I", "space_group": "P4/nmm", "property": "phonon spectrum", "method": {"name": "harmonic phonons by finite displacements in r²SCAN+rVV10", "program": "The DFT code for the forces and phonopy 4.13 for the interpolation, with our own scripts for the force constants and sums", "known_error": "In our tests of r²SCAN on insulators without moments, the highest optical frequency at Γ, without any longitudinal shift, was typically 1.3% from the measured one (91 crystals) and the entropy at 298 K 1.2% (62), with nine in ten within about 6 and 4%, but one soft polar mode was 30% too low."}, "notes": ["The force constants are from frozen waves at 12 distinct wavevectors, on a superlattice that is at least 17 Å across.", "The LO–TO splitting is from Born charges and ε∞ found by perturbation theory with r²SCAN.", "The optical frequencies at Γ are without the shift of the longitudinal modes.", "The sums over the modes are given whether or not the crystal survives to each temperature, and leave out anharmonicity and thermal expansion.", "The low modes, which move whole molecules or free atoms against one another, weren't tested against measurement.", "An instability between the calculated wavevectors could be missed, as could a weak one to a uniform strain.", "The Debye temperature is that of a Debye spectrum with the same mean frequency, and can lie far from the usual one, which rests on the sound waves.", "The dispersion's lines are in the reciprocal axes of the conventional cell, and run from Γ up to the wave that doubles the primitive cell. A point with * is interpolated, which is least sure for the lowest branches, and can make a real mode imaginary. At ζ = 0 the longitudinal modes have their shift for that direction.", "The values leave out spin–orbit coupling.", "The remaining notes are on the crystal's structure and ground state.", "In a crystal of molecules, the gap in r²SCAN+rVV10 was typically 35 to 45% narrower than by G₀W₀ in our tests.", "With spin–orbit coupling a gap in r²SCAN+rVV10 is usually too narrow, so it needn't be nearer the real one than the gap without."], "values": {"has_imaginary_modes": false, "highest_frequency_cm-1": 3301, "optical_frequencies_at_gamma_cm-1": [51, 61, 61, 131, 144, 144, 149, 162, 162, 321, 326, 326, 333, 333, 342, 1427, 1434, 1434, 1437, 1437, 1452, 1677, 1695, 1707, 1709, 3166, 3172, 3215, 3215, 3215, 3215, 3216, 3255], "highest_longitudinal_frequency_at_gamma_cm-1": 3301, "frequencies_at_zone_boundary_cm-1": {"X": [37, 37, 46, 46, 68, 68, 137, 137, 153, 153, 178, 178, 324, 324, 336, 336, 338, 338, 1431, 1431, 1436, 1436, 1445, 1445, 1690, 1690, 1697, 1697, 3172, 3172, 3216, 3216, 3216, 3216, 3264, 3264], "M": [40, 40, 45, 45, 82, 82, 133, 133, 133, 133, 206, 206, 328, 328, 332, 332, 348, 348, 1427, 1427, 1429, 1429, 1452, 1452, 1685, 1685, 1696, 1696, 3174, 3174, 3214, 3214, 3216, 3216, 3269, 3269], "Z": [43, 43, 64, 64, 68, 81, 138, 138, 155, 161, 161, 201, 319, 319, 322, 329, 329, 353, 1433, 1433, 1437, 1443, 1443, 1448, 1675, 1677, 1684, 1699, 3170, 3193, 3215, 3215, 3215, 3215, 3216, 3272], "A": [50, 50, 60, 60, 61, 61, 132, 132, 157, 157, 168, 168, 319, 319, 332, 332, 335, 335, 1434, 1434, 1441, 1441, 1459, 1459, 1675, 1675, 1695, 1695, 3166, 3166, 3214, 3214, 3217, 3217, 3257, 3257], "R": [56, 56, 56, 56, 72, 72, 149, 149, 150, 150, 165, 165, 321, 321, 327, 327, 338, 338, 1438, 1438, 1441, 1441, 1445, 1445, 1679, 1679, 1689, 1689, 3173, 3173, 3215, 3215, 3215, 3215, 3248, 3248]}, "dispersion_cm-1": {"(ζ, 0, 0)": {"ζ = 0": [0, 0, 0, 51, 61, 61, 131, 144, 149, 162, 162, 200, 321, 326, 326, 333, 333, 342, 1427, 1434, 1437, 1437, 1442, 1452, 1677, 1695, 1707, 1709, 3166, 3172, 3215, 3215, 3215, 3216, 3255, 3275], "ζ = 1/4*": [21, 26, 36, 53, 58, 68, 132, 145, 148, 159, 166, 195, 323, 325, 329, 335, 335, 341, 1427, 1435, 1435, 1437, 1442, 1450, 1681, 1694, 1703, 1703, 3168, 3172, 3215, 3215, 3215, 3216, 3258, 3272], "ζ = 1/2": [37, 37, 46, 46, 68, 68, 137, 137, 153, 153, 178, 178, 324, 324, 336, 336, 338, 338, 1431, 1431, 1436, 1436, 1445, 1445, 1690, 1690, 1697, 1697, 3172, 3172, 3216, 3216, 3216, 3216, 3264, 3264]}, "(ζ, ζ, 0)": {"ζ = 0": [0, 0, 0, 51, 61, 61, 131, 144, 149, 162, 162, 200, 321, 326, 326, 333, 333, 342, 1427, 1434, 1437, 1437, 1442, 1452, 1677, 1695, 1707, 1709, 3166, 3172, 3215, 3215, 3215, 3216, 3255, 3275], "ζ = 1/4": [27, 29, 45, 56, 62, 72, 132, 139, 142, 149, 180, 203, 324, 326, 331, 334, 340, 342, 1427, 1431, 1433, 1434, 1447, 1450, 1682, 1694, 1696, 1702, 3170, 3173, 3214, 3214, 3216, 3216, 3260, 3272], "ζ = 1/2": [40, 40, 45, 45, 82, 82, 133, 133, 133, 133, 206, 206, 328, 328, 332, 332, 348, 348, 1427, 1427, 1429, 1429, 1452, 1452, 1685, 1685, 1696, 1696, 3174, 3174, 3214, 3214, 3216, 3216, 3269, 3269]}, "(0, 0, ζ)": {"ζ = 0": [0, 0, 0, 51, 61, 61, 131, 144, 144, 162, 162, 197, 321, 326, 326, 333, 333, 342, 1427, 1434, 1434, 1437, 1437, 1461, 1677, 1695, 1707, 1709, 3166, 3172, 3215, 3215, 3215, 3215, 3216, 3301], "ζ = 1/4": [29, 29, 50, 63, 63, 68, 141, 141, 144, 161, 161, 199, 323, 323, 323, 331, 331, 348, 1432, 1433, 1433, 1440, 1440, 1452, 1677, 1685, 1695, 1704, 3168, 3182, 3215, 3215, 3215, 3215, 3216, 3285], "ζ = 1/2": [43, 43, 64, 64, 68, 81, 138, 138, 155, 161, 161, 201, 319, 319, 322, 329, 329, 353, 1433, 1433, 1437, 1443, 1443, 1448, 1675, 1677, 1684, 1699, 3170, 3193, 3215, 3215, 3215, 3215, 3216, 3272]}}, "density_of_states": {"bin_width_cm-1": 200, "percent_of_modes": [33, 17, 0, 0, 0, 0, 0, 17, 11, 0, 0, 0, 0, 0, 0, 6, 17]}, "mean_frequency_cm-1": 1232, "mean_frequency_by_element_cm-1": {"N": 591, "H": 1686, "I": 60}, "debye_temperature_of_the_mean_frequency_K": 2364, "widest_gap_cm-1": 1457, "branch_groups": [{"branches": 6, "range_cm-1": [0, 82], "kinetic_energy_percent": {"I": 95}}, {"branches": 6, "range_cm-1": [131, 206], "kinetic_energy_percent": {"N": 74, "H": 21}}, {"branches": 6, "range_cm-1": [319, 353], "kinetic_energy_percent": {"H": 100}}, {"branches": 6, "range_cm-1": [1427, 1461], "kinetic_energy_percent": {"H": 87, "N": 13}}, {"branches": 4, "range_cm-1": [1675, 1709], "kinetic_energy_percent": {"H": 100}}, {"branches": 2, "range_cm-1": [3166, 3193], "kinetic_energy_percent": {"H": 100}}, {"branches": 6, "range_cm-1": [3214, 3301], "kinetic_energy_percent": {"H": 91}}], "zero_point_energy_meV_per_atom": 229.2, "vibrational_free_energy_meV_per_atom": {"50 K": 229, "100 K": 226, "200 K": 215, "298 K": 199, "600 K": 127, "1000 K": -4}, "vibrational_entropy_J_per_K_mol_atoms": {"50 K": 3.1, "100 K": 7.2, "200 K": 13.5, "298 K": 18.0, "600 K": 27.1, "1000 K": 35.6}, "isochoric_heat_capacity_J_per_K_mol_atoms": {"50 K": 4.4, "100 K": 7.5, "200 K": 10.5, "298 K": 11.7, "600 K": 14.8, "1000 K": 18.2}, "isochoric_specific_heat_at_298_K_J_per_g_K": 0.485, "mean_on_site_force_constant_N_per_m": {"N": 994, "H": 248, "I": 33}, "rms_displacement_along_one_axis_at_298_K_Å": {"N": 0.171, "H": 0.232, "I": 0.157}, "rms_displacement_along_one_axis_at_0_K_Å": {"N": 0.084, "H": 0.159, "I": 0.05}, "rms_displacement_by_axis_at_298_K_Å": {"N": {"c": 0.175, "perpendicular to c": 0.169}, "H": {"c": 0.236, "perpendicular to c": 0.231}, "I": {"c": 0.156, "perpendicular to c": 0.158}}}, "measured": ["Measured on NH4I (NaCl type, Fm-3m): Debye temperature 119 K (from elastic constants).", "Measured on NH4I (NaCl structure, Fm-3m): Debye temperature 119 K (from elastic constants, from measured elastic constants).", "Measured on NH4I (rock-salt (B1), Fm-3m): heat capacity 81.7 J/(mol K) (298 K).", "Measured on NH4I (cubic, Fm-3m): standard entropy 117 J/(mol K) (298 K)."], "structure": {"origin_choice": 2, "cell": {"a": 6.068, "c": 4.316}, "sites": [["N", "2a", 0.75, 0.25, 0], ["H", "8i", 0.25, 0.6109, 0.1379], ["I", "2c", 0.25, 0.25, 0.4751]], "relaxed_in": "r²SCAN+rVV10", "starting_structure": "a calculated one from the Materials Project"}, "ground_state": {"method": "r²SCAN+rVV10", "program": "dft", "energy_above_hull_meV_per_atom": 0, "magnetic_order": "none"}, "notes_on_the_results": {"notes": ["The zone's boundary is listed only where a wave doubles the cell. The softest mode there has 93% of its kinetic energy on I, and moves the atoms mostly along c. I moves furthest."]}, "run_times": {"this_property": ["r²SCAN+rVV10 single point, 9 runs (12 atoms, 64 k-points): 11 to 19 s each on 4 vCPUs (Intel Xeon), summing to 2.4 min.", "r²SCAN+rVV10 single point, 55 runs: from 4 s (24 atoms, 32 k-points) to 24 s (48 atoms, 16 k-points) on 16 vCPUs, summing to 9.2 min.", "r²SCAN DFPT permittivity and Born charges with their ground state (12 atoms, 54 k-points, further k-points of its own for the field's response): 27 s on 4 vCPUs (Intel Xeon).", "phonopy, phonon spectrum and thermal properties from given force constants (12 atoms): 3 s on 4 vCPUs (AMD EPYC).", "phonopy, phonon density of states from given force constants (12 atoms): 3 s on 4 vCPUs (AMD EPYC).", "phonopy, phonon dispersion from given force constants (12 atoms): 3 s on 4 vCPUs (AMD EPYC).", "Together these used 2.7 vCPU-hours."]}}